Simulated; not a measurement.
{"formula": "Mg2Ni2Zn", "space_group": "Immm", "property": "plasma frequency and Fermi velocity", "method": {"name": "r²SCAN", "program": "The DFT code and BoltzTraP2 26.3.1", "known_error": "In our tests on 28 metals, its plasma frequencies missed the measured ones by 13% in the median and were mostly too high, most of all in the magnets Fe and FeSn, at 1.7 and 2.6 times the measured."}, "notes": ["BoltzTraP2 interpolated the bands from 497 irreducible k-points. The sums over the Fermi surface are at 300 K, without spin–orbit coupling. The plasma frequency is Drude's, unscreened. All electrons are taken to have one mean free path λ, which isn't calculated. Correlations that make electrons heavier are left out."], "structure": {"cell": {"a": 3.851, "b": 5.132, "c": 7.52}, "sites": [["Mg", "4i", 0, 0, 0.2997], ["Ni", "4g", 0, 0.272, 0], ["Zn", "2b", 0, 0.5, 0.5]], "relaxed_in": "r²SCAN", "starting_structure": "a calculated one from the Alexandria database"}, "values": {"plasma_frequency_eV": 5.62, "rms_fermi_velocity_1e5_m_per_s": 6.38, "resistivity_times_mean_free_path_1e-16_ohm_m2": 10.7, "lowest_plasma_frequency_eV": 4.96, "highest_plasma_frequency_eV": 6.26, "resistivity_times_mean_free_path_along_best_axis_1e-16_ohm_m2": 8.61, "resistivity_times_mean_free_path_along_worst_axis_1e-16_ohm_m2": 12.8}, "ground_state": {"method": "r²SCAN", "program": "dft", "energy_above_hull_meV_per_atom": 54, "magnetic_order": "none"}, "notes_on_the_results": {"notes": ["The plasma frequency is 6.26 eV along a, 5.56 along c and 4.96 along b, with a root mean square of 5.62. On their own k-mesh, these sums have 0.44 states per eV and atom at the Fermi level.", "The resistivity times λ is 8.61 × 10⁻¹⁶ Ω m² along a, 11.6 along c and 12.8 along b, with a harmonic mean of 10.7."]}, "run_times": {"this_property": ["r²SCAN single point with band energies, 3 runs (5 atoms, 600 k-points): from 12 s (bands at 188 k-points) to 19 s (bands at 497 k-points) on 4 vCPUs, summing to 49 s.", "BoltzTraP2, band interpolation and Boltzmann transport, 2 runs (5 atoms, 4 bands): 9 s (497 irreducible k-points) and 10 s (188 irreducible k-points) on 4 vCPUs (AMD EPYC).", "Together these used 4.5 vCPU-minutes."]}}